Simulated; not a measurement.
{"formula": "Eu3Y(PO4)4", "space_group": "Cm", "property": "effective masses", "method": {"name": "r²SCAN without spin–orbit coupling or phonons, as the bare bands' conductivity masses, averaged over each edge's carriers at 300 K", "program": "The DFT code and BoltzTraP2 26.3.1"}, "notes": ["A carrier's mass is the harmonic mean over directions.", "The distance to the next band is the least at one k-point, among the states within 0.1 eV of the edge.", "A density-of-states mass is that of one band with both spins which would hold as many carriers.", "Spin–orbit coupling on its heavy atoms can change the masses markedly.", "The moments are held in their order, which a real crystal may have lost at 300 K. Another order, even of nearly the same energy, can halve or double a heavy mass.", "Values are capped at 50 mₑ. A heavier mass is only rough, and the interpolation's noise can make it far too light.", "The calculated cell is nearly 2 copies of a smaller one. That folds the bands, so the next band can be the same one, brought from another wavevector.", "The remaining notes are on the crystal's structure and ground state.", "r²SCAN puts Eu's filled 4f levels too high, which narrows the gap of a compound of divalent Eu or closes it, and its volume can be 5% too small. It also binds trivalent Eu too weakly, by about 0.6 eV for each Eu atom beyond its usual error, in our test against measurement.", "Beside the open 4f shell of trivalent Ce, Eu or Yb, the gap in r²SCAN usually opens at the 4f levels, and was 4 to 8 times too narrow in our tests on five oxides.", "r²SCAN can choose the wrong magnetic order, or give one to a crystal that really has none."], "caution": "Some of these results are doubtful; see the notes after them.", "values": {"electron_mass_mₑ": "over 50", "electron_masses_by_direction_mₑ": {"along b": "over 50", "at 5° from [101]": "over 50", "at 5° from [10−1]": "over 50"}, "electron_density_of_states_mass_mₑ": 19, "effective_density_of_conduction_states_at_300_K_per_cm3": 2.1e+21, "distance_to_the_next_conduction_band_of_its_spin_eV": 0.0, "distance_to_the_conduction_bottom_of_the_other_spin_eV": 3.83, "hole_mass_mₑ": 31, "hole_masses_by_direction_mₑ": {"at 6° from [10−1]": 18, "at 6° from [101]": 38, "along b": "over 50"}, "hole_density_of_states_mass_mₑ": 18, "effective_density_of_valence_states_at_300_K_per_cm3": 2e+21, "distance_to_the_next_valence_band_of_its_spin_eV": 0.0, "distance_to_the_valence_top_of_the_other_spin_eV": 0.18}, "structure": {"cell": {"a": 9.292, "b": 7.007, "c": 9.293, "beta": 97.88}, "sites": [["Eu", "2a", 0, 0, 0], ["Eu", "2a", 0.1246, 0, 0.6234], ["Eu", "2a", 0.5, 0, 0.498], ["Y", "2a", 0.6235, 0, 0.1226], ["P", "2a", 0.2501, 0, 0.2455], ["P", "2a", 0.3756, 0, 0.8744], ["P", "2a", 0.7476, 0, 0.7503], ["P", "2a", 0.8716, 0, 0.3709], ["O", "2a", 0.2106, 0, 0.8813], ["O", "2a", 0.2401, 0, 0.4093], ["O", "2a", 0.3822, 0, 0.7093], ["O", "2a", 0.4142, 0, 0.2353], ["O", "2a", 0.7062, 0, 0.3769], ["O", "2a", 0.7376, 0, 0.9143], ["O", "2a", 0.8781, 0, 0.2057], ["O", "2a", 0.9114, 0, 0.7405], ["O", "4b", 0.1709, 0.1734, 0.1674], ["O", "4b", 0.1692, 0.3277, 0.6709], ["O", "4b", 0.449, 0.327, 0.4485], ["O", "4b", 0.4542, 0.1718, 0.9527]], "relaxed_in": "r²SCAN", "starting_structure": "a guess, made by putting other elements into another crystal's structure, and relaxing or resizing it with learned potentials"}, "ground_state": {"method": "r²SCAN", "program": "dft", "energy_above_hull_meV_per_atom": 5, "magnetic_order": "ferromagnetic", "kind_of_order_is_decided_in_this_method": false}, "notes_on_the_results": {"notes": ["Electrons: 68 mₑ along b, 110 at 5° from [101] and 170 at 5° from [10−1], with a harmonic mean of 100. Their density-of-states mass, that of one band with both spins which would hold as many carriers as all their valleys do, is 19.1 mₑ. At the edge's own wavevector, the next band of its spin lies 0.07 eV higher. Among the states within 0.1 eV of the edge, that vertical distance falls to zero. The other spin's edge lies about 3.83 eV higher.", "Holes: 18.5 mₑ at 6° from [10−1], 38.1 at 6° from [101] and 58 along b, with a harmonic mean of 30.8. Their density-of-states mass, that of one band with both spins which would hold as many carriers as all their valleys do, is 18.3 mₑ. At the edge's own wavevector, the next band of its spin lies 0.07 eV lower. Among the states within 0.1 eV of the edge, that vertical distance falls to zero. The other spin's edge lies about 0.18 eV lower.", "The gap of these bands, 0.63 eV, is well under HSE06's, 3.26, so their edges may be other states than the real ones, or have other shapes.", "The remaining notes are on the crystal's structure and ground state.", "Its Eu has a moment of about 6 μB, which marks it as trivalent, or nearly so. The real trivalent ion has no moment in its ground state, since its orbital moment, which is left out here, cancels its spin. r²SCAN also puts its one empty majority-spin 4f level at or just above the Fermi level, which closes any real gap or makes it far too narrow.", "The magnetic order is undecided, since the lowest states are too close to rank with confidence."], "on_the_method": {"known_error": "We have no test on magnets or on bands as narrow as its electrons' and holes', whose masses depend strongly on the functional, and whose real carriers often hop as small polarons."}}, "run_times": {"this_property": ["r²SCAN single point with band energies, 4 runs (24 atoms, 128 k-points, spin-polarised): from 64 s (bands at 301 k-points) to 4.9 min (bands at 320 k-points) on 16 vCPUs, summing to 11 min.", "BoltzTraP2, band interpolation and Boltzmann transport (24 atoms, 21 bands, 316 irreducible k-points): 5 s on 4 vCPUs (AMD EPYC).", "Together these used 2.9 vCPU-hours."]}}